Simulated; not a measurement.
{"material": "amorphous GeO₂", "defect": "Ni in place of Ge", "method": "These results are calculated by density functional theory, in the hybrid HSE06 unless a key names another functional. The film is modelled by 6 periodic cells, with no surface, which were chosen from 11 for a low energy and a wide gap. First the learned potential PET-MAD-S 1.6 quenched them from the melt at about 60 K/ps, with springs to keep hot anions from pairing. r²SCAN then aged each by keeping whichever of over 100 local disturbances lowered it, and r²SCAN+rVV10 relaxed it to zero stress. Plain r²SCAN then relaxed its atoms once more. Each site is a random Ge atom of a cell. The film only relaxes about the defect, and isn't melted or annealed with it, so an impurity that was there during growth may be bonded otherwise. Our plane-wave PAW DFT code relaxed each charge at fixed volume and spin, first in r²SCAN (500 eV) from distorted starts and from the neighbouring charges' structures, and then in HSE06 (450 eV) from the best of those, at the k-point (¼, ¼, ¼), with Γ too for the band edges. Spin–orbit coupling and zero-point motion are left out. Charged cells have Kumagai and Oba's correction, and vertical levels that of Gake et al., both in our own code, with the film's dielectric constants from perturbation theory in r²SCAN, at Γ in one to three of its cells.", "known_error": "In our tests, mostly on vacancies, H and main-group guests in oxides and nitrides, a site's thermodynamic level in HSE06 moved by 0.05 eV in VASP at the same structures (root mean square), by 0.2 in a cell four times as large, and by 0.2 with 60% more starts, which moved a mean of six sites by 0.1. Most hardly moved, and a few by 1 eV or more. Those starts moved HSE06's vertical levels by 0.4 eV, and formation energies in both HSE06 and r²SCAN by 0.2, apart from two sites in Si₃N₄. Where we compared them, HSE06's gaps of such cells lay from about 1.5 eV under measured ones (SiO₂ and AlN) to about 1 over (Nb₂O₅), so whether a level near an edge is in a real film's gap isn't settled.", "check_against_measurements": "In HSE06, eleven vertical levels in amorphous oxides were 0.9 eV from measured absorption, photoemission and detrapping energies (root mean square), which misses our bar of 0.6, though an absorption also has the attraction that these leave out. The error in a change was 1.2 eV, against 2.1 for predicting none. HSE06's thermodynamic levels in two silicate glasses failed against redox potentials in melts: under 80% of pairs were in order, and changes were worse than predicting none. A melt compensates each charge and these cells don't, and the errors follow the defect's charge, by about 1 eV for each unit.", "definitions": "A level is the Fermi level at which two relaxed charges are equal in energy, whatever barrier lies between them. A vertical level keeps the atoms of its first charge, and has no attraction between electron and hole. Each method's edges are its own highest filled and lowest empty levels of the same cell with nothing added. They can be tail states, and they and the film's own traps can lie on the miscoordinated atoms that a fast quench leaves. U is the level at which a charge gains an electron less that at which it loses one. It is given only at sites where every carrier is on or beside the defect, and the spin on the Ni changes in both steps with no bond between anions made or broken, so its mean needn't be the difference of the mean levels. A carrier counts as spread if under about half of it lies in a sphere of 15 atoms' volume. So small a cell can't hold a shallow, hydrogen-like state. A state with no unpaired electron is spin-restricted. Each method has its own state of each charge, which is the lowest that it found, except that one with a spread carrier has to be 0.7 eV lower to count, and one with a carrier trapped elsewhere 0.5 eV. Charges that weren't tried can be lower, as the film itself can trap further carriers. A bond is any contact within 0.45 Å of the covalent radii's sum that no third atom bridges at over 80°. Formation energies have the Fermi level at the method's own valence edge, and exchange atoms with fcc Ni and Ge. They leave out what the glass itself gained, where undoing the defect shows a gain. If the Ni held all the change, its formal valence would be the charge plus 4. An atom's spin or share is that in its Voronoi cell.", "charges_tried": ["+1", "0", "−1", "−2"], "charges_left_out_as_too_large_for_the_cell": ["−3"], "site": "2 of 6", "place_angstrom": [4.63, 1.23, 11.28], "bonds_of_the_Ge_that_was_there_in_r2scan": "O at 1.73, O at 1.73, O at 1.74, O at 1.75 Å", "the_host_cells_atoms_by_number_of_bonds_in_r2scan": {"Ge": {"4": 36}, "O": {"2": 72}}, "structure_before_relaxing_made_from_the_r2scan_host": {"lattice_angstrom": [[11.994, -0.055, -0.457], [-0.064, 13.009, -0.021], [-0.457, 0.013, 11.754]], "positions_angstrom": {"Ge1": [7.3, 2.34, 7.74], "Ge2": [1.09, 11.44, 0.11], "Ge3": [5.47, 3.15, 1.85], "Ge4": [3.83, 7.28, 7.82], "Ge5": [9.53, 8.63, 2.75], "Ge6": [8.11, 8.25, 7.25], "Ge7": [3.83, 7.45, 4.79], "Ge8": [6.72, 4.62, 4.1], "Ge9": [0.98, 6.2, 7.11], "Ge10": [3.81, 0.71, 3.23], "Ge11": [1.48, 1.6, 10.77], "Ge12": [1.47, 12.85, 5.11], "Ge13": [7.43, 9.04, 10.18], "Ge14": [3.12, 9.73, 11.31], "Ge15": [3.67, 4.79, 3.41], "Ge16": [11.74, 3.31, 0.39], "Ge17": [9.01, 2.86, 5.45], "Ge18": [10.55, 12.72, -0.31], "Ge19": [7.4, 6.18, 11.47], "Ge20": [8.37, 11.04, 0.94], "Ge21": [4.8, 7.33, 10.65], "Ge22": [1.98, 1.33, 7.74], "Ge23": [10.37, 5.74, 1.64], "Ge24": [10.98, 8.35, 5.73], "Ge25": [3.99, 10.48, 8.29], "Ge26": [5.05, 0.28, 8.36], "Ge27": [9.55, 2.2, 9.81], "Ge28": [11.16, 3.31, 3.51], "Ge29": [7.72, 5.34, 8.5], "Ge30": [1.89, 3.65, 5.6], "Ge31": [5.19, 11.58, 1.57], "Ge32": [1.78, 9.92, 6.02], "Ge33": [0.87, 13.34, 2.28], "Ge34": [10.55, 4.41, 7.74], "Ge35": [6.94, 7.78, 4.35], "O36": [7.86, 2.24, 9.4], "O37": [2.5, 1.13, 2.12], "O38": [5.7, 6.48, 11.89], "O39": [-1.41, 2.97, 9.07], "O40": [10.24, 8.97, 4.3], "O41": [6.8, 4.12, 2.42], "O42": [7.4, 3.29, 4.96], "O43": [4.49, 12.12, 3.08], "O44": [7.03, 4.07, 7.52], "O45": [4.67, 12.85, 0.51], "O46": [6.0, 2.44, 0.37], "O47": [1.86, 9.96, -0.32], "O48": [9.89, 4.22, 6.12], "O49": [8.22, 7.65, 10.91], "O50": [9.85, 2.27, 4.05], "O51": [0.22, 9.52, 6.7], "O52": [3.33, 0.41, 8.34], "O53": [7.82, 8.27, 2.91], "O54": [1.02, 1.81, 9.09], "O55": [7.39, 8.74, 5.74], "O56": [11.37, 11.22, -0.68], "O57": [2.59, 8.61, 5.21], "O58": [0.21, 3.27, 5.37], "O59": [2.58, 3.56, 4.01], "O60": [3.15, 2.06, 10.89], "O61": [9.46, 5.46, 8.6], "O62": [4.46, 10.11, 1.01], "O63": [5.26, 8.08, 3.99], "O64": [5.27, 11.62, 7.91], "O65": [11.98, 2.78, 2.06], "O66": [4.09, 4.27, 1.8], "O67": [0.99, 0.32, 6.7], "O68": [3.06, 6.42, 3.59], "O69": [5.6, 0.65, 9.97], "O70": [11.61, 5.08, 0.57], "O71": [0.65, 2.89, 11.63], "O72": [2.58, 10.77, 7.31], "O73": [4.51, 8.89, 7.85], "O74": [4.41, 6.71, 6.28], "O75": [2.59, 2.71, 6.87], "O76": [0.31, 13.44, 3.92], "O77": [5.04, 4.74, 4.51], "O78": [6.9, 11.31, 1.81], "O79": [9.74, 2.93, 11.39], "O80": [2.06, 7.32, 7.94], "O81": [3.62, 10.73, 9.97], "O82": [7.93, 9.41, 8.55], "O83": [9.83, 8.08, 7.01], "O84": [5.72, 8.79, 10.31], "O85": [9.55, 10.11, 1.82], "O86": [4.5, 6.4, 9.18], "O87": [2.08, 5.3, 6.12], "O88": [3.26, 7.99, 11.12], "O89": [7.21, 6.86, 7.81], "O90": [7.19, 5.08, 10.13], "O91": [11.65, 13.74, 0.64], "O92": [10.46, 4.89, 3.18], "O93": [1.53, 11.14, 4.8], "O94": [1.25, 11.67, 1.85], "O95": [-2.0, 0.58, 10.39], "O96": [11.81, 6.82, 5.54], "O97": [8.61, 1.74, 6.73], "O98": [5.07, 1.9, 3.04], "O99": [8.75, 5.49, 1.02], "O100": [12.15, 5.08, 7.77], "O101": [1.73, 12.87, -0.7], "O102": [9.11, 12.6, 0.67], "O103": [3.1, 0.61, 4.83], "O104": [7.48, 6.12, 4.56], "O105": [7.74, 10.5, 11.05], "O106": [5.89, 1.41, 7.34], "O107": [10.54, 7.45, 1.95], "Ni108": [4.63, 1.23, 11.28]}}, "gap_in_hse06_ev": 5.3, "gap_in_r2scan_ev": 4.03, "levels": [{"charges": "+1/0", "above_valence_edge_in_hse06_ev": 0.77, "below_conduction_edge_in_hse06_ev": 4.53, "above_valence_edge_in_r2scan_ev": 0.17, "notes_on_hse06": ["Here the spin changes on the atoms beside the Ni, and hardly on the Ni itself."]}, {"charges": "0/−1", "above_valence_edge_in_hse06_ev": 1.91, "below_conduction_edge_in_hse06_ev": 3.4, "above_valence_edge_in_r2scan_ev": 1.63, "notes_on_hse06": ["Here the spin changes on the atoms beside the Ni, and hardly on the Ni itself."]}, {"charges": "−1/−2", "above_valence_edge_in_hse06_ev": 4.57, "below_conduction_edge_in_hse06_ev": 0.73, "above_valence_edge_in_r2scan_ev": 3.97}], "vertical_levels": [{"from_charge": "+1", "to_charge": "0", "above_valence_edge_in_hse06_ev": 1.81, "below_conduction_edge_in_hse06_ev": 3.5}, {"from_charge": "0", "to_charge": "+1", "above_valence_edge_in_hse06_ev": -0.07, "below_conduction_edge_in_hse06_ev": 5.37, "notes_on_hse06": ["Here it lies within the valence band."]}, {"from_charge": "0", "to_charge": "−1", "above_valence_edge_in_hse06_ev": 2.75, "below_conduction_edge_in_hse06_ev": 2.55}, {"from_charge": "−1", "to_charge": "0", "above_valence_edge_in_hse06_ev": 1.1, "below_conduction_edge_in_hse06_ev": 4.21}, {"from_charge": "−1", "to_charge": "−2", "above_valence_edge_in_hse06_ev": 5.86, "below_conduction_edge_in_hse06_ev": -0.55, "notes_on_hse06": ["Here it lies within the conduction band."]}, {"from_charge": "−2", "to_charge": "−1", "above_valence_edge_in_hse06_ev": 3.33, "below_conduction_edge_in_hse06_ev": 1.98}], "states_in_hse06": [{"charge": "+1", "unpaired_electrons": 5, "carriers": "on or beside the defect", "lowest_of_the_charges_tried_at_fermi_levels": "below 0.77 eV", "formation_energy_in_r2scan_ev": 4.68, "correction_included_in_hse06_ev": 0.29, "bonds_of_the_added_Ni": "O at 1.76, O at 1.77, O at 1.78, O at 1.88 Å", "atoms_with_most_spin": [{"atom": "Ni108", "spin": 2.11}, {"atom": "O69", "spin": 0.95, "from_the_added_atom_angstrom": 1.9, "bonds": "Ge at 1.84, Ni at 1.88 Å"}, {"atom": "O60", "spin": 0.77, "from_the_added_atom_angstrom": 1.8, "bonds": "Ni at 1.78, Ge at 1.82 Å"}, {"atom": "O45", "spin": 0.6, "from_the_added_atom_angstrom": 1.8, "bonds": "Ni at 1.76, Ge at 1.78 Å"}], "other_minima": [{"uncorrected_energy_over_this_in_hse06_ev": 0.1, "unpaired_electrons": 3}, {"uncorrected_energy_over_this_in_hse06_ev": 0.15, "unpaired_electrons": 3}, {"uncorrected_energy_over_this_in_hse06_ev": 0.24, "unpaired_electrons": 1}, {"uncorrected_energy_over_this_in_hse06_ev": 0.28, "unpaired_electrons": 1}, {"uncorrected_energy_over_this_in_hse06_ev": 0.29, "unpaired_electrons": 3}, {"uncorrected_energy_over_this_in_hse06_ev": 0.42, "unpaired_electrons": 1}], "unpaired_electrons_tried_in_either_method": [1, 3, 5], "starts": {"HSE06": 9, "r²SCAN": 23}, "largest_force_ev_per_angstrom": 0.031, "relaxed_positions_of_atoms_that_moved_over_0.15_angstrom": {"Ge3": [5.48, 3.31, 1.84], "O43": [4.5, 12.24, 2.98], "O45": [4.88, 12.82, 0.37], "O46": [5.97, 2.66, 0.32], "O60": [3.12, 2.02, 10.73], "O83": [9.83, 8.31, 7.13], "O96": [11.71, 6.85, 5.74], "O100": [12.2, 4.93, 7.76]}}, {"charge": "0", "unpaired_electrons": 4, "carriers": "on or beside the defect", "lowest_of_the_charges_tried_at_fermi_levels": "above 0.77 eV and below 1.91 eV", "formation_energy_in_r2scan_ev": 4.84, "bonds_of_the_added_Ni": "O at 1.76, O at 1.76, O at 1.76, O at 1.78 Å", "atoms_with_most_spin": [{"atom": "Ni108", "spin": 2.21}, {"atom": "O60", "spin": 0.55, "from_the_added_atom_angstrom": 1.8, "bonds": "Ni at 1.76, Ge at 1.77 Å"}, {"atom": "O45", "spin": 0.38, "from_the_added_atom_angstrom": 1.8, "bonds": "Ge at 1.75, Ni at 1.76 Å"}, {"atom": "O69", "spin": 0.37, "from_the_added_atom_angstrom": 1.8, "bonds": "Ge at 1.74, Ni at 1.76 Å"}], "other_minima": [{"uncorrected_energy_over_this_in_hse06_ev": 0.16, "unpaired_electrons": 2}, {"uncorrected_energy_over_this_in_hse06_ev": 0.63, "unpaired_electrons": 0}], "unpaired_electrons_tried_in_either_method": [0, 2, 4], "starts": {"HSE06": 3, "r²SCAN": 20}, "largest_force_ev_per_angstrom": 0.018}, {"charge": "−1", "unpaired_electrons": 3, "carriers": "on or beside the defect", "lowest_of_the_charges_tried_at_fermi_levels": "above 1.91 eV and below 4.57 eV", "formation_energy_in_r2scan_ev": 6.48, "correction_included_in_hse06_ev": 0.3, "bonds_of_the_added_Ni": "O at 1.80, O at 1.80, O at 1.81, O at 1.82 Å", "atoms_with_most_spin": [{"atom": "Ni108", "spin": 2.17}, {"atom": "O60", "spin": 0.2, "from_the_added_atom_angstrom": 1.8, "bonds": "Ge at 1.71, Ni at 1.81 Å"}, {"atom": "O69", "spin": 0.2, "from_the_added_atom_angstrom": 1.8, "bonds": "Ge at 1.71, Ni at 1.80 Å"}, {"atom": "O46", "spin": 0.19, "from_the_added_atom_angstrom": 1.8, "bonds": "Ge at 1.70, Ni at 1.82 Å"}], "other_minima": [{"uncorrected_energy_over_this_in_hse06_ev": 0.6, "unpaired_electrons": 1}], "unpaired_electrons_tried_in_either_method": [1, 3], "starts": {"HSE06": 2, "r²SCAN": 14}, "largest_force_ev_per_angstrom": 0.025, "relaxed_positions_of_atoms_that_moved_over_0.15_angstrom": {"O46": [6.1, 2.62, 0.32], "O69": [5.72, 0.49, 9.94]}}, {"charge": "−2", "unpaired_electrons": 2, "carriers": "on or beside the defect", "lowest_of_the_charges_tried_at_fermi_levels": "above 4.57 eV", "formation_energy_in_r2scan_ev": 10.45, "correction_included_in_hse06_ev": 1.15, "bonds_of_the_added_Ni": "O at 1.91, O at 1.92, O at 1.92, O at 1.97 Å", "atoms_with_most_spin": [{"atom": "Ni108", "spin": 1.78}], "other_minima": [{"uncorrected_energy_over_this_in_hse06_ev": 0.82, "unpaired_electrons": 0}], "unpaired_electrons_tried_in_either_method": [0, 2], "starts": {"HSE06": 2, "r²SCAN": 13}, "largest_force_ev_per_angstrom": 0.03, "relaxed_positions_of_atoms_that_moved_over_0.15_angstrom": {"Ge3": [5.48, 3.44, 1.68], "Ge10": [3.99, 0.81, 2.85], "Ge11": [1.65, 1.67, 10.71], "Ge12": [1.73, 12.97, 4.97], "Ge26": [5.15, 0.16, 8.45], "Ge31": [5.24, 11.71, 1.65], "O37": [2.48, 1.16, 1.93], "O40": [10.14, 8.85, 4.32], "O41": [6.72, 4.44, 2.48], "O43": [4.57, 12.17, 3.2], "O45": [4.84, 13.25, 0.99], "O46": [6.12, 2.97, 0.22], "O51": [0.13, 9.72, 6.49], "O57": [2.56, 8.62, 5.36], "O59": [2.45, 3.74, 3.92], "O60": [3.23, 2.19, 10.89], "O62": [4.43, 10.3, 1.01], "O63": [5.25, 8.16, 4.15], "O64": [5.19, 11.56, 7.68], "O66": [4.08, 4.56, 1.76], "O67": [1.21, 0.37, 6.58], "O69": [5.75, 0.15, 10.02], "O72": [2.41, 10.63, 7.53], "O76": [0.41, 13.33, 3.85], "O93": [1.92, 11.24, 4.82], "O95": [-2.14, 0.53, 10.42], "O98": [5.01, 2.23, 2.92], "O103": [3.19, 0.87, 4.52], "O104": [7.36, 6.15, 4.77], "Ni108": [4.93, 1.39, 11.23]}}]}